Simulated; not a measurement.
{"formula": "Mn2CoInC", "space_group": "P4/mmm", "property": "relaxed structure and formation energy", "method": {"name": "r²SCAN", "program": "dft", "known_error": "On magnetic metals in our tests, it missed measured formation enthalpies by 0.08 eV per atom and volumes by 2% on average. Its competing phases and elements may have used any of our builds. Put on one zero, their energies agreed within 0.13 meV per atom in nine of ten, but about one magnetic run in fifty ended in another state."}, "notes": ["A learned potential took the relaxation's first steps, and DFT finished it. No distortion of lower symmetry was looked for, except any that an order of spins or orbitals brings, so the crystal may be unstable against one.", "The hull is built from a list of measured and predicted phases of these elements, in the same method. Most of those were relaxed by a learned potential and then loosely by DFT, which in a few left the potential's cell as it was.", "In our tests the cohesive energies of 22 transition metals missed by 0.4 eV per atom on average, and a compound carries its elements' errors in proportion.", "The states at the Fermi level are averaged over about 0.1 eV.", "Our list of phases has no other structure of this formula, so none was compared.", "r²SCAN puts the magnetic metals Cr, Fe and Co too low in energy beside many of their compounds, so one that has been made can seem unstable, most of all where that element is among its competing phases. In our tests, the formation energies of CoSb, Co₂P, Zr₂Co, HfCo₂, FeGe, FeSi and Cr₃Si lay about 0.1 to 0.2 eV per atom above measured ones, but those of Pt's alloys with Cr or Fe (CrPt₃, FePt, FePt₃ and Fe₃Pt) lay about as far below.", "r²SCAN can give a metal moments that are too large, or that the real one lacks, and can choose the wrong order.", "r²SCAN's large moments on Mn made several metals' volumes over 5% too large in our tests."], "values": {"formation_energy_eV_per_atom": -0.027, "energy_above_hull_meV_per_atom": 109, "cohesive_energy_eV_per_atom": 4.27, "band_gap_eV": 0.0, "states_at_fermi_level_per_eV_per_atom": 0.37, "unenhanced_sommerfeld_coefficient_mJ_per_K2_per_mol_of_atoms": 0.87, "density_g_per_cm3": 7.7, "volume_Å3_per_atom": 12.75, "magnetic_order": "ferromagnetic", "kind_of_order_is_decided_in_this_method": true, "net_moment_μB_per_formula_unit": 7.72, "dimensions_of_bonding": 3, "is_polar": false, "nearest_neighbours_Å": {"Co–C": 1.94, "Mn–C": 2.03, "Mn–In": 2.81}, "neighbours": {"Mn": "2 C at 2.03 Å (180° apart), 4 Co at 2.81 Å, 4 In at 2.81 Å and 4 Mn at 2.87 Å", "Co": "2 C at 1.94 Å (180° apart), 8 Mn at 2.81 Å and 4 In at 2.87 Å", "In": "8 Mn at 2.81 Å and 4 Co at 2.87 Å [cuboctahedron]", "C": "2 Co at 1.94 Å and 4 Mn at 2.03 Å [CCo₂Mn₄ octahedron]"}, "shortest_distances_of_other_pairs_Å": {"Co–Co": 3.88, "In–In": 3.88}, "lowest_mixture_of_other_formulas": [{"formula": "Mn2Co", "space_group": "I4/mmm", "share_of_atoms": 0.6, "formation_energy_eV_per_atom": -0.227, "structure_is_from": "our own calculations"}, {"formula": "C", "share_of_atoms": 0.2}, {"formula": "In", "share_of_atoms": 0.2}], "energy_above_that_mixture_meV_per_atom": 109}, "structure": {"cell": {"a": 4.053, "c": 3.882}, "sites": [["Mn", "2e", 0, 0.5, 0.5], ["Co", "1a", 0, 0, 0], ["In", "1c", 0.5, 0.5, 0], ["C", "1b", 0, 0, 0.5]], "relaxed_in": "r²SCAN", "before_relaxation": {"source": "a calculated one from the Alexandria database", "space_group": "P4/mmm", "cell": {"a": 3.898, "c": 3.928}, "sites": [["Mn", "2e", 0, 0.5, 0.5], ["Co", "1a", 0, 0, 0], ["In", "1c", 0.5, 0.5, 0], ["C", "1b", 0, 0, 0.5]]}}, "notes_on_the_results": {"notes": ["The formation energy is relative to antiferromagnetic δ-Mn (lower in r²SCAN than its usual form), ferromagnetic fcc Co (lower in r²SCAN than its usual form), tetragonal In and graphite."]}, "run_times": {"relaxation_and_ground_state": ["The learned potential PET-OMat, first guess at the structure, which DFT may not use (5 atoms): 10 s on 4 vCPUs (AMD EPYC).", "r²SCAN single point, 15 runs (spin-polarised): from 7 s (5 atoms, 150 k-points) to 26 s (10 atoms, 350 k-points, light settings) on 4 vCPUs (AMD EPYC), summing to 3.7 min.", "r²SCAN single point, 5 runs (spin-polarised): from 9 s (10 atoms, 7×7×7 k-mesh, light settings) to 48 s (20 atoms, 432 k-points) on 16 vCPUs (AMD EPYC), summing to 1.9 min.", "r²SCAN relaxation (5 atoms, 640 k-points, spin-polarised, 6 steps): 18 s on 4 vCPUs (AMD EPYC).", "r²SCAN relaxation, 6 runs (spin-polarised): from 8 s (5 atoms, 1,296 k-points, 4 steps) to 40 s (20 atoms, 192 k-points, 8 steps) on 16 vCPUs (AMD EPYC), summing to 1.9 min.", "r²SCAN single point with band energies (5 atoms, 1,728 k-points, bands at 307 k-points, spin-polarised): 14 s on 16 vCPUs (AMD EPYC).", "Together these used 81 vCPU-minutes."]}}